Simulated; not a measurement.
{"series": "Core levels after a step on α-cristobalite SiO₂(101) with 4.9 single silanols per nm²: first MgCp₂ binds at O–H and loses Cp as CpH; and in this step HY replaces the grafted group's Cp with Y, releasing CpH", "what_changes": "the molecule HY", "about": "These values are gathered from the members' own records, and the series may have further members that aren't given here. A pair of members is compared in the methods that have both. The methods disagree on it if two put it in opposite orders, each by more than any stated margin, and it's otherwise too close to tell if one is within that margin. Signs are counted likewise. A percentage is null where the mean size is within the margin. Agreement between methods doesn't show that they're right.", "quantities": [{"quantity": "Mg 2p3/2 binding energy from the clean face's vacuum level, in eV", "methods_and_checks": ["Plane-wave PAW DFT in VASP 6.6.1, as the difference of total energies with and without a core hole, corrected on a surface for the hole's periodic images. Each functional takes the same structure, which r²SCAN+rVV10 in our DFT code relaxed, mostly from a learned potential's proposal. Each element's binding energies are tied to one measured line, so the functionals' agreement on their size shows little, and it's their changes between members that test them. The runs have a frozen core, and on our test molecules r²SCAN's 2p shifts of Al, Si, P and S were on average 6 to 7% larger than all-electron PySCF's, by up to 0.6 eV, and some metals' were off by as large a share or more. A small shift whose initial- and final-state parts nearly cancel can be off by a larger one. A member with unlike atoms of an element gives the sort that its note names. Unless the quantity names an element, that atom can be of another element from one member to the next, as the one that binds comes first. Outside metals each face has its own zero, its vacuum level, so a change of binding energy between faces includes that of their potentials, and spectra wouldn't show it as it stands. Members can differ in their site and coverage, and their own records have the known errors."], "members": [{"member": "H₂O", "note": "2p3/2 of Mg in HMgO, bonded to O, and to 3 O of the surface; its sort is unchecked against measurements", "r²SCAN": 56.68, "HSE06": 56.84, "PBEsol": 56.52}, {"member": "NH₃", "note": "2p3/2 of Mg in H2MgN, bonded to N, and to 2 O of the surface; its own record has a doubt; its sort is unchecked against measurements", "r²SCAN": 56.35, "HSE06": 56.5, "PBEsol": 56.23}], "agreement": {"margin": 0.1, "all methods": {"on_each_member's_sign": {"agree": 2, "disagree": 0}, "on_each_pair's_order": {"agree": 1, "disagree": 0}}, "HSE06 against r²SCAN": {"on_each_member's_sign": {"agree": 2, "disagree": 0}, "on_each_pair's_order": {"agree": 1, "disagree": 0}, "mean_difference": 0.155, "mean_absolute_difference_as_percent_of_the_mean_size": 0.3, "mean_absolute_difference_in_changes_between_members_as_percent_of_their_mean_size": 3.0}, "PBEsol against r²SCAN": {"on_each_member's_sign": {"agree": 2, "disagree": 0}, "on_each_pair's_order": {"agree": 1, "disagree": 0}, "mean_difference": -0.14, "mean_absolute_difference_as_percent_of_the_mean_size": 0.2, "mean_absolute_difference_in_changes_between_members_as_percent_of_their_mean_size": 12.1}}}, {"quantity": "shift from the substrate's own line, of a surface atom that the species has changed, in eV", "methods_and_checks": ["Plane-wave PAW DFT in VASP 6.6.1, as the difference of total energies with and without a core hole, corrected on a surface for the hole's periodic images. Each functional takes the same structure, which r²SCAN+rVV10 in our DFT code relaxed, mostly from a learned potential's proposal. Each element's binding energies are tied to one measured line, so the functionals' agreement on their size shows little, and it's their changes between members that test them. The runs have a frozen core, and on our test molecules r²SCAN's 2p shifts of Al, Si, P and S were on average 6 to 7% larger than all-electron PySCF's, by up to 0.6 eV, and some metals' were off by as large a share or more. A small shift whose initial- and final-state parts nearly cancel can be off by a larger one. A member with unlike atoms of an element gives the sort that its note names. Unless the quantity names an element, that atom can be of another element from one member to the next, as the one that binds comes first. Outside metals each face has its own zero, its vacuum level, so a change of binding energy between faces includes that of their potentials, and spectra wouldn't show it as it stands. Members can differ in their site and coverage, and their own records have the known errors."], "members": [{"member": "H₂O", "note": "1s of surface O bonded to Si, and to Mg of the species; its sort is unchecked against measurements", "r²SCAN": -2.03, "HSE06": -2.05, "PBEsol": -1.93}, {"member": "NH₃", "note": "1s of surface O bonded to Si, and to Mg of the species; its own record has a doubt; its sort is unchecked against measurements", "r²SCAN": -1.62, "HSE06": -1.64, "PBEsol": -1.53}], "agreement": {"margin": 0.1, "all methods": {"on_each_member's_sign": {"agree": 2, "disagree": 0}, "on_each_pair's_order": {"agree": 1, "disagree": 0}}, "HSE06 against r²SCAN": {"on_each_member's_sign": {"agree": 2, "disagree": 0}, "on_each_pair's_order": {"agree": 1, "disagree": 0}, "mean_difference": -0.02, "mean_absolute_difference_as_percent_of_the_mean_size": 1.1, "mean_absolute_difference_in_changes_between_members_as_percent_of_their_mean_size": 0.0}, "PBEsol against r²SCAN": {"on_each_member's_sign": {"agree": 2, "disagree": 0}, "on_each_pair's_order": {"agree": 1, "disagree": 0}, "mean_difference": 0.095, "mean_absolute_difference_as_percent_of_the_mean_size": 5.2, "mean_absolute_difference_in_changes_between_members_as_percent_of_their_mean_size": 2.4}}}]}